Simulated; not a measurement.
{"series": "Knocking Al, kicked with any ligands of its own, off bare Al(111), along the normal, after a modification (6 in the cell, or 7.3 per nm²)", "what_changes": "the modifier, and with it the site", "about": "These values are gathered from the members' own records, and the series may have further members that aren't given here. A pair of members is compared in the methods that have both. The methods disagree on it if two put it in opposite orders, each by more than any stated margin, and it's otherwise too close to tell if one is within that margin. Signs are counted likewise. A percentage is null where the mean size is within the margin. Agreement between methods doesn't show that they're right.", "quantities": [{"quantity": "the least kick that takes it off, in eV", "methods_and_checks": ["Molecular dynamics in r²SCAN in VASP, on few k-points, with each threshold found to within 3%. Where surfaces are compared, each has one site, chosen for its few bonds to the host, and beside a foreign atom if any is. It needn't be the easiest site. A group's atoms all get the same velocity, and the threshold for a recoil of just one of them could be quite different. A sample was searched again in other functionals. Three thresholds in r²SCAN were checked against electron-beam damage. A threshold's largest part is the energy to free an atom, which was checked by 24 elements' cohesive energies, without zero-point or spin–orbit terms. In r²SCAN those are a mean of 0.36 eV (6%) off, and the differences between elements 0.51 eV (25%), of which 94% have the right sign. The three thresholds meet the marks that were set beforehand, but those differences miss theirs, of 20%, so a comparison between elemental solids is rough."], "members": [{"member": "added Br: AlBr₂ from atom 58, with 2 bonds to Br", "note": "AlBr₃ leaves. Its own record lists doubts.", "r²SCAN": 3.35, "PBEsol": 3.61, "RPBE": 1.36}, {"member": "added Cl: AlCl₂ from atom 51, with 2 bonds to Cl", "note": "AlCl₄ leaves. Its own record lists doubts.", "r²SCAN": 6.6}, {"member": "added F: AlF from atom 53, with 3 bonds to F", "r²SCAN": 9.19}, {"member": "added H: AlH from atom 49, with 5 bonds to Al and H", "note": "AlH₄ leaves. Its own record lists doubts.", "r²SCAN": 3.96}, {"member": "added O: Al from atom 49, with 10 bonds to Al and O", "r²SCAN": 6.89}]}, {"quantity": "the frozen removal energy, in eV", "methods_and_checks": ["In VASP, on few k-points. The energy to take the kicked atoms far away with every atom frozen, theirs and the slab's, as single points on the r²SCAN structure. The slab and the free atoms are each neutral, and each the lowest that a few starting spins led to. The other methods start from r²SCAN's electronic states, and only rVV10 has long-range dispersion. Nothing relaxes, so it's more than a desorption energy. It can't be measured."], "members": [{"member": "added Br: AlBr₂ from atom 58, with 2 bonds to Br", "note": "Its own record lists doubts.", "r²SCAN": 3.16, "r²SCAN+rVV10": 3.39, "PBEsol": 3.19, "RPBE": 2.49}, {"member": "added Cl: AlCl₂ from atom 51, with 2 bonds to Cl", "note": "Its own record lists doubts.", "r²SCAN": 4.18, "r²SCAN+rVV10": 4.44, "PBEsol": 4.2, "RPBE": 3.37}, {"member": "added F: AlF from atom 53, with 3 bonds to F", "r²SCAN": 6.84, "r²SCAN+rVV10": 6.99, "PBEsol": 6.36, "RPBE": 5.43}, {"member": "added H: AlH from atom 49, with 5 bonds to Al and H", "note": "Its own record lists doubts.", "r²SCAN": 4.77, "r²SCAN+rVV10": 4.88, "PBEsol": 4.58, "RPBE": 4.09}, {"member": "added O: Al from atom 49, with 10 bonds to Al and O", "r²SCAN": 6.33, "r²SCAN+rVV10": 6.53, "PBEsol": 6.33, "RPBE": 5.27}], "agreement": {"margin": 0.1, "all methods": {"on_each_member's_sign": {"agree": 5, "disagree": 0}, "on_each_pair's_order": {"agree": 9, "disagree": 0, "too_close_to_tell": 1}}, "r²SCAN+rVV10 against r²SCAN": {"on_each_member's_sign": {"agree": 5, "disagree": 0}, "on_each_pair's_order": {"agree": 10, "disagree": 0}, "mean_difference": 0.19, "mean_absolute_difference_as_percent_of_the_mean_size": 3.8, "mean_absolute_difference_in_changes_between_members_as_percent_of_their_mean_size": 4.0}, "PBEsol against r²SCAN": {"on_each_member's_sign": {"agree": 5, "disagree": 0}, "on_each_pair's_order": {"agree": 9, "disagree": 0, "too_close_to_tell": 1}, "mean_difference": -0.124, "mean_absolute_difference_as_percent_of_the_mean_size": 2.8, "mean_absolute_difference_in_changes_between_members_as_percent_of_their_mean_size": 12.9}, "RPBE against r²SCAN": {"on_each_member's_sign": {"agree": 5, "disagree": 0}, "on_each_pair's_order": {"agree": 10, "disagree": 0}, "mean_difference": -0.926, "mean_absolute_difference_as_percent_of_the_mean_size": 18.3, "mean_absolute_difference_in_changes_between_members_as_percent_of_their_mean_size": 19.6}}}]}